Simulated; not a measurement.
{"formula": "Mg2PtAl3", "space_group": "P6_3/mmc", "property": "orbital make-up of the electronic states", "method": {"name": "r²SCAN, with Löwdin's projections of the states", "program": "our DFT code", "known_error": "In our tests on 61 crystals, our DFT code and VASP agreed within 0.05 eV on a centre and 1 point on a share nine times in ten, but another choice of orbitals often changes a share by 10 to 60% of itself, and typically moves a centre by 0.1 eV, or by 0.3 for an early metal's d and 0.7 for a metal's p."}, "notes": ["Our DFT code projects the states on free atoms' orbitals, made orthogonal by Löwdin's method, and our own script averages over energy, so counts and shares are approximate.", "A shell's centre is the mean energy of the middle 80% of its filled states, over all its element's atoms, and its marks are the means around their 10% and 90% points. Its count includes its share of the bonds, so a formally empty shell has one too.", "Energies are from the Fermi level, and states are counted down to −12 eV, or −17 for Al 3p. A shell may have gaps between its marks, so its centre is a mean and needn't be a level. Weight in a distant band can pull a mark far out, and the centre too.", "Densities of states are of both spins, and are converged to about 5%, except beside narrow peaks and in dips. Those at the Fermi level are averaged over about 0.1 eV, so beside a steep edge they take in its tail.", "The rest of the states lies in shells that aren't named, such as most elements' outer s, or in no orbital, as between the atoms. Most metals' empty p shells aren't projected on, so their neighbours' counts and shares take in part of that weight.", "These states are calculated without spin–orbit coupling, which would split Pt 5d."], "structure": {"cell": {"a": 5.271, "c": 8.432}, "sites": [["Mg", "4f", "1/3", "2/3", 0.0626], ["Pt", "2a", 0, 0, 0], ["Al", "6h", 0.8327, 0.6654, 0.25]], "relaxed_in": "r²SCAN", "starting_structure": "a calculated one from the Alexandria database"}, "values": {"filled_shells": {"Pt 5d": {"electrons_per_atom": 9.1, "centre_eV": -4.3, "lower_mark_eV": -5.8, "upper_mark_eV": -2.7}, "Al 3p": {"electrons_per_atom": 2.8, "centre_eV": -3.83, "lower_mark_eV": -7.8, "upper_mark_eV": -0.7}}, "states_at_the_fermi_level_per_eV_per_atom": 0.27, "mean_states_per_eV_per_atom_in_ranges_from_the_fermi_level": {"−1.5 to 0 eV": 0.33, "−0.3 to 0 eV": 0.3, "0 to 0.3 eV": 0.24, "0 to 1.5 eV": 0.27}, "shares_at_the_fermi_level_percent": {"Al 3p": 53, "Pt 5d": 8, "the rest": 39}, "states_at_the_fermi_level_per_eV_per_atom_of_its_element": {"Pt 5d": 0.12, "Al 3p": 0.28}}, "ground_state": {"method": "r²SCAN", "program": "our DFT code", "energy_above_hull_meV_per_atom": 0, "magnetic_order": "none"}, "notes_on_the_results": {"notes": ["Within 1.5 eV of the Fermi level the density of states, per eV and atom and averaged over about 0.1 eV, is highest (0.47) at +1.45 eV. Within 1.5 eV of the Fermi level it is lowest (0.18) at +0.50 eV."]}, "run_times": {"this_property": ["Our DFT code, r²SCAN single point with density of states (12 atoms, 320 k-points, 1,800-point k-mesh for the density of states): 12 s on 16 vCPUs (AMD EPYC)."]}}